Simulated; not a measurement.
{"formula": "Cs2Sr2USe6", "space_group": "C2/m", "property": "orbital make-up of the electronic states", "method": {"name": "r²SCAN+rVV10, with Löwdin's projections of the states", "program": "our DFT code", "known_error": "In our tests on 61 crystals, our DFT code and VASP agreed within 0.05 eV on a centre and 1 point on a share nine times in ten, but another choice of orbitals often changes a share by 10 to 60% of itself, and typically moves a centre by 0.1 eV, or by 0.3 for an early metal's d and 0.7 for a metal's p."}, "notes": ["Our DFT code projects the states on free atoms' orbitals, made orthogonal by Löwdin's method, and our own script averages over energy, so counts and shares are approximate.", "A shell's centre is the mean energy of the middle 80% of its filled states, over all its element's atoms, and its marks are the means around their 10% and 90% points. Its count includes its share of the bonds, so a formally empty shell has one too.", "Energies are from the valence-band top, and states are counted down to −12 eV, or −17 for Cs 5p, U 6d and Se 4p. A shell may have gaps between its marks, so its centre is a mean and needn't be a level. Weight in a distant band can pull a mark far out, and the centre too.", "In reality the 5f states of U are much changed by spin–orbit coupling and by correlation, which are left out, so their figures are only a rough guide.", "The shares of the highest filled and the lowest empty state are means over any states that are degenerate with them. Those within 0.3 eV can differ, since a flatter band nearby can outweigh that state.", "The rest of the states lies in shells that aren't named, such as most elements' outer s, or in no orbital, as between the atoms. Most metals' empty p shells aren't projected on, so their neighbours' counts and shares take in part of that weight.", "The empty d shell of Sr is projected on for the shares, and not for the counts.", "The empty d shell of Cs isn't projected on, so the other atoms' shares take in part of that weight.", "The d shells of Sr and U are wide enough to take in part of the neighbours' states, so their weight in the filled states can be too high.", "These states are calculated without spin–orbit coupling, which would split Cs 5p and Se 4p.", "The remaining notes are on the crystal's structure and ground state.", "With spin–orbit coupling a gap in r²SCAN+rVV10 is usually too narrow, so it needn't be nearer the real one than the gap without."], "caution": "The crystal's structure or ground state is in some doubt; see the notes after the results.", "structure": {"cell": {"a": 7.573, "b": 12.886, "c": 8.758, "beta": 107.73}, "sites": [["Cs", "4g", 0, 0.178, 0], ["Sr", "4h", 0, 0.3346, 0.5], ["U", "2c", 0, 0, 0.5], ["Se", "4i", 0.2247, 0, 0.312], ["Se", "8j", 0.2141, 0.1474, 0.6882]], "relaxed_in": "r²SCAN+rVV10", "starting_structure": "a calculated one from the Alexandria database"}, "values": {"filled_shells": {"Cs 5p": {"electrons_per_atom": 6.0, "centre_eV": -7.93, "lower_mark_eV": -8.2, "upper_mark_eV": -7.8}, "U 6d": {"electrons_per_atom": 2.9, "centre_eV": null, "lower_mark_eV": null, "upper_mark_eV": -1.7}, "U 5f": {"electrons_per_atom": 2.8, "centre_eV": -0.85, "lower_mark_eV": -1.3, "upper_mark_eV": -0.7}, "Se 4p": {"electrons_per_atom": 4.8, "centre_eV": -1.25, "lower_mark_eV": -2.3, "upper_mark_eV": -0.3}}, "shares_within_0.3_eV_of_the_valence_band_top_percent": {"Se 4p": 92, "Sr 4d": 4, "U 5f": 1, "the rest": 2}, "shares_within_0.3_eV_of_the_conduction_band_bottom_percent": {"U 5f": 99}, "shares_of_the_highest_filled_state_percent": {"Se 4p": 96, "Sr 4d": 1, "the rest": 2}, "shares_of_the_lowest_empty_state_percent": {"U 5f": 99, "Sr 4d": 1}}, "ground_state": {"method": "r²SCAN+rVV10", "program": "our DFT code", "energy_above_hull_meV_per_atom": 68, "magnetic_order": "none"}, "notes_on_the_results": {"notes": ["Part of U 6d lies far down, among the s bands, which pull its lower mark down to −11.5 eV, and can pull its centre too, which comes out at −3.56 eV, so neither is given as a value.", "The highest energy at which Cs 5p holds most of the states is −7.70 eV, and the next band begins 5.00 eV above that.", "The remaining notes are on the crystal's structure and ground state.", "At its size, the gap in r²SCAN+rVV10 is typically 20 to 40% too narrow, by our tests, and can be under half the real one."]}, "run_times": {"this_property": ["Our DFT code, r²SCAN+rVV10 single point with density of states, 2 runs (11 atoms, 100 k-points, 567-point k-mesh for the density of states): 26 to 62 s each on 16 vCPUs.", "Of these, the runs added for the analysis of the shells (methods run: r²SCAN+rVV10) used 6.9 vCPU-minutes.", "Of these, the runs added for the analysis of the band edges (methods run: r²SCAN+rVV10) used 17 vCPU-minutes.", "A calculation may also rest on runs that weren't added for it."]}}